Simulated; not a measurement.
{"formula": "Y2ScAuN", "space_group": "P4/mmm", "property": "Bader charges", "method": {"name": "r²SCAN, with Bader's analysis of the density", "program": "our DFT code", "known_error": "In our tests on over 100 crystals, our DFT code's and VASP's mean charges of an element differed by 0.01 e in the median, and by about 0.3 e at most, in perchlorates, where our DFT code's match a calculation with all the electrons."}, "notes": ["A Bader charge is not an oxidation state: in a salt it's usually smaller, and in an alloy it also counts how the atoms share the space.", "Our own script averages the atoms' charges, and gives any maximum of the density on a bond between two like atoms of a non-metal or metalloid to those atoms.", "Electrons between the atoms, as in an electride, count as an atom's unless the density has a maximum there.", "The values leave out spin–orbit coupling."], "values": {"mean_charges_e": {"Y": 1.68, "Sc": 1.5, "Au": -2.82, "N": -2.05}, "mean_basin_volumes_Å3": {"Y": 15.7, "Sc": 12.3, "Au": 40.7, "N": 14.9}}, "structure": {"cell": {"a": 4.829, "c": 4.261}, "sites": [["Y", "2e", 0, 0.5, 0.5], ["Sc", "1a", 0, 0, 0], ["Au", "1c", 0.5, 0.5, 0], ["N", "1b", 0, 0, 0.5]], "relaxed_in": "r²SCAN", "starting_structure": "a calculated one from the Alexandria database"}, "ground_state": {"method": "r²SCAN", "program": "our DFT code", "energy_above_hull_meV_per_atom": 100, "magnetic_order": "none"}, "run_times": {"this_property": ["Our DFT code, r²SCAN single point with Bader charges (5 atoms, 800 k-points): 9 s on 4 vCPUs (AMD EPYC)."]}}